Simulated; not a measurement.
{"formula": "FeInF6", "space_group": "P-31c", "property": "electric field gradients and quadrupole couplings", "method": {"name": "r²SCAN+U (U = 2.5 eV on Fe)", "program": "dft", "known_error": "In our tests on 74 crystals, none a known magnet or with a U, 83 quadrupole couplings lay typically 10% from the measured ones, but small ones can be far off, and in four salts with nearly degenerate d orbitals Fe's Mössbauer splittings were mostly 1.6 to 3 times too large."}, "notes": ["The gradients are for atoms at rest. Vzz is the tensor's principal value of largest size. A coupling is the size of eQVzz/h, for the isotope's tabulated quadrupole moment Q (Stone, IAEA, INDC(NDS)-0833, 2021).", "Spin–orbit coupling is left out, which can move the gradients at and beside In. In our tests it moved some heavy elements' by next to nothing, and Bi's in Bi₂Se₃ by over half.", "The gradients are those of the magnetic state, whose order, uneven filling of the orbitals or slight distortion can give a site a gradient or an asymmetry that the structure's symmetry forbids. Where it makes a site's atoms differ, the largest is given. An NQR line leaves out the hyperfine field of that order, which would split it.", "The remaining notes are on the crystal's structure and ground state.", "In our tests on five chlorides and bromides, the gap in r²SCAN with a U was up to 1.5 eV too narrow. We have tested no fluoride, whose gap may be several eV too narrow.", "r²SCAN+U can choose the wrong magnetic order, or give one to a crystal that really has none."], "structure": {"cell": {"a": 5.055, "c": 9.48}, "sites": [["Fe", "2c", "1/3", "2/3", 0.25], ["In", "2b", 0, 0, 0], ["F", "12i", 0.0331, 0.3484, 0.1292]], "relaxed_in": "r²SCAN+U (U = 2.5 eV on Fe)", "starting_structure": "a calculated one from the Alexandria database"}, "values": {"sites": {"Fe": {"Vzz_1e21_V_per_m2": -1.32, "asymmetry": 0.0}, "In": {"Vzz_1e21_V_per_m2": -1.68, "asymmetry": 0.0, "Vzz_axis": "along c", "isotope": "115In", "quadrupole_coupling_size_MHz": 31.4, "highest_NQR_line_MHz": 5.24}, "F": {"Vzz_1e21_V_per_m2": 11.3, "asymmetry": 0.29}}}, "ground_state": {"method": "r²SCAN+U", "program": "dft", "energy_above_hull_meV_per_atom": 13, "magnetic_order": "antiferromagnetic"}, "notes_on_the_results": {"notes": ["By Löwdin's projections, In's p orbital along the axis of Vzz holds 0.33 electrons, and the two across it 0.31 each on average. These counts move charge from anions to cations, so they compare only between sites with like neighbours, and to about 0.03 electron. In our tests an imbalance of under 0.2 electron followed the gradient poorly."]}, "run_times": {"this_property": ["r²SCAN+U single point with electric field gradients (16 atoms, 256 k-points, spin-polarised): 18 s on 16 vCPUs (AMD EPYC).", "r²SCAN+U single point (16 atoms, 256 k-points, spin-polarised): 22 s on 16 vCPUs (AMD EPYC).", "Together these used 11 vCPU-minutes."]}}